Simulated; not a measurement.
{"formula": "CaFeV(P2O7)2", "space_group": "P1", "property": "electric field gradients and quadrupole couplings", "method": {"name": "r²SCAN+U (U = 2.5 eV on Fe and 1 eV on V)", "program": "dft", "known_error": "In our tests on 74 crystals, none a known magnet or with a U, 83 quadrupole couplings lay typically 10% from the measured ones, but small ones can be far off, and in four salts with nearly degenerate d orbitals Fe's Mössbauer splittings were mostly 1.6 to 3 times too large."}, "notes": ["The gradients are for atoms at rest. Vzz is the tensor's principal value of largest size. A coupling is the size of eQVzz/h, for the isotope's tabulated quadrupole moment Q (Stone, IAEA, INDC(NDS)-0833, 2021). A site's number counts its element's sites in the structure's order.", "The gradients are those of the magnetic state, whose order, uneven filling of the orbitals or slight distortion can give a site a gradient or an asymmetry that the structure's symmetry forbids. Where it makes a site's atoms differ, the largest is given. An NQR line leaves out the hyperfine field of that order, which would split it.", "The remaining notes are on the crystal's structure and ground state.", "In our tests on oxides, the gap in r²SCAN with a U missed measured ones by 0.5 eV on average, and was about as often too wide as too narrow.", "r²SCAN+U can choose the wrong magnetic order, or give one to a crystal that really has none."], "caution": "Some of these results are doubtful; see the notes after them.", "structure": {"cell": {"a": 4.842, "b": 7.149, "c": 7.947, "alpha": 89.17, "beta": 88.82, "gamma": 73.11}, "sites": [["Ca", "1a", -0.0103, -0.0062, 0.0139], ["Fe", "1a", 0.012, 0.0052, 0.5646], ["V", "1a", 0.5688, 0.4749, 0.0732], ["P", "1a", 0.025, 0.6168, 0.8318], ["P", "1a", 0.1817, 0.2548, 0.2743], ["P", "1a", 0.4067, 0.2294, 0.7636], ["P", "1a", 0.5721, 0.8573, 0.3305], ["O", "1a", 0.0679, 0.2372, 0.4486], ["O", "1a", 0.1903, 0.6453, 0.9895], ["O", "1a", 0.1914, 0.1093, 0.7774], ["O", "1a", 0.235, 0.4529, 0.7198], ["O", "1a", 0.3642, 0.0345, 0.2143], ["O", "1a", 0.3749, 0.3855, 0.2626], ["O", "1a", 0.4009, 0.8448, 0.4887], ["O", "1a", 0.5454, 0.231, 0.9355], ["O", "1a", 0.6236, 0.1678, 0.6238], ["O", "1a", 0.6334, 0.6902, 0.2104], ["O", "1a", 0.7598, 0.5554, 0.8751], ["O", "1a", 0.8453, 0.9192, 0.3553], ["O", "1a", 0.9497, 0.293, 0.1392], ["O", "1a", 0.9527, 0.8107, 0.738]], "relaxed_in": "r²SCAN+U (U = 2.5 eV on Fe and 1 eV on V)", "starting_structure": "a calculated one from the Alexandria database"}, "values": {"sites": {"Ca": {"Vzz_1e21_V_per_m2": -3.63, "asymmetry": 0.81, "isotope": "43Ca", "quadrupole_coupling_size_MHz": 3.59, "highest_NQR_line_MHz": 0.714}, "Fe": {"Vzz_1e21_V_per_m2": 3.93, "asymmetry": 0.88}, "V": {"Vzz_1e21_V_per_m2": -7.79, "asymmetry": 0.46, "Vzz_axis": "at 87° to its shortest bond (to O)", "isotope": "51V", "quadrupole_coupling_size_MHz": 9.79, "highest_NQR_line_MHz": 2.05}, "P1": {"Vzz_1e21_V_per_m2": 3.83, "asymmetry": 0.76}, "P2": {"Vzz_1e21_V_per_m2": 6.59, "asymmetry": 0.57}, "P3": {"Vzz_1e21_V_per_m2": 5.32, "asymmetry": 0.38}, "P4": {"Vzz_1e21_V_per_m2": 7.25, "asymmetry": 0.18}, "O1": {"Vzz_1e21_V_per_m2": 8.98, "asymmetry": 0.39, "isotope": "17O", "quadrupole_coupling_size_MHz": 5.56, "highest_NQR_line_MHz": 1.62}, "O2": {"Vzz_1e21_V_per_m2": 8.63, "asymmetry": 0.57, "isotope": "17O", "quadrupole_coupling_size_MHz": 5.35, "highest_NQR_line_MHz": 1.52}, "O3": {"Vzz_1e21_V_per_m2": 9.01, "asymmetry": 0.37, "isotope": "17O", "quadrupole_coupling_size_MHz": 5.58, "highest_NQR_line_MHz": 1.63}, "O4": {"Vzz_1e21_V_per_m2": 13.6, "asymmetry": 0.49, "isotope": "17O", "quadrupole_coupling_size_MHz": 8.4, "highest_NQR_line_MHz": 2.42}, "O5": {"Vzz_1e21_V_per_m2": 11.4, "asymmetry": 0.65, "isotope": "17O", "quadrupole_coupling_size_MHz": 7.08, "highest_NQR_line_MHz": 1.98}, "O6": {"Vzz_1e21_V_per_m2": 8.87, "asymmetry": 0.14, "isotope": "17O", "quadrupole_coupling_size_MHz": 5.49, "highest_NQR_line_MHz": 1.64}, "O7": {"Vzz_1e21_V_per_m2": 9.62, "asymmetry": 0.36, "isotope": "17O", "quadrupole_coupling_size_MHz": 5.95, "highest_NQR_line_MHz": 1.74}, "O8": {"Vzz_1e21_V_per_m2": 8.89, "asymmetry": 0.61, "isotope": "17O", "quadrupole_coupling_size_MHz": 5.5, "highest_NQR_line_MHz": 1.55}, "O9": {"Vzz_1e21_V_per_m2": 9.91, "asymmetry": 0.22, "isotope": "17O", "quadrupole_coupling_size_MHz": 6.13, "highest_NQR_line_MHz": 1.82}, "O10": {"Vzz_1e21_V_per_m2": 9.85, "asymmetry": 0.1, "isotope": "17O", "quadrupole_coupling_size_MHz": 6.1, "highest_NQR_line_MHz": 1.83}, "O11": {"Vzz_1e21_V_per_m2": 9.24, "asymmetry": 0.11, "isotope": "17O", "quadrupole_coupling_size_MHz": 5.72, "highest_NQR_line_MHz": 1.71}, "O12": {"Vzz_1e21_V_per_m2": 9.01, "asymmetry": 0.56, "isotope": "17O", "quadrupole_coupling_size_MHz": 5.58, "highest_NQR_line_MHz": 1.59}, "O13": {"Vzz_1e21_V_per_m2": 9.19, "asymmetry": 0.24, "isotope": "17O", "quadrupole_coupling_size_MHz": 5.69, "highest_NQR_line_MHz": 1.69}, "O14": {"Vzz_1e21_V_per_m2": 9.73, "asymmetry": 0.46, "isotope": "17O", "quadrupole_coupling_size_MHz": 6.03, "highest_NQR_line_MHz": 1.74}}}, "ground_state": {"method": "r²SCAN+U", "program": "dft", "energy_above_hull_meV_per_atom": 18, "magnetic_order": "ferrimagnetic", "kind_of_order_is_decided_in_this_method": false}, "notes_on_the_results": {"notes": ["By Löwdin's projections, V's d orbitals hold 3.15 electrons, and dxy + dx²−y² − (dxz + dyz)/2 − dz² is −0.67, with z along the axis of Vzz. These counts move charge from anions to cations, so they compare only between sites with like neighbours, and to about 0.03 electron. A positive imbalance makes Vzz more positive, but uneven p orbitals, which aren't counted, often outweigh it.", "Where the asymmetry is near 1, Vzz's sign and axis say little.", "The remaining notes are on the crystal's structure and ground state.", "The magnetic order is undecided, since the lowest states are too close to rank with confidence.", "The electrons with a U may settle in several states, and this is the lowest that a search found in this cell."]}, "run_times": {"this_property": ["r²SCAN+U single point with electric field gradients (21 atoms, 160 k-points, spin-polarised): 98 s on 16 vCPUs (AMD EPYC).", "r²SCAN+U single point (21 atoms, 160 k-points, spin-polarised): 2.2 min on 16 vCPUs (AMD EPYC).", "Together these used 61 vCPU-minutes."]}}